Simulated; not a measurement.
{"formula": "Cs2CuAuH6", "space_group": "I4/mmm", "property": "relaxed structure and formation energy", "method": {"name": "r²SCAN", "program": "dft", "known_error": "On compounds other than oxides and halides in our tests, it missed measured formation enthalpies by 0.06 eV per atom and volumes by 1.6% on average. Its competing phases and elements may have used any of our builds. Put on one zero, their energies agreed within 0.13 meV per atom in nine of ten, but about one magnetic run in fifty ended in another state."}, "notes": ["A learned potential took the relaxation's first steps, and DFT finished it. No distortion of lower symmetry was looked for, except any that an order of spins or orbitals brings, so the crystal may be unstable against one.", "The values with spin–orbit coupling rest on a further run, with no atom moved. All the others leave it out.", "The hull is built from a list of measured and predicted phases of these elements, in the same method. Most of those were relaxed by a learned potential and then loosely by DFT, which in a few left the potential's cell as it was.", "In our tests the cohesive energies of 22 transition metals missed by 0.4 eV per atom on average, and a compound carries its elements' errors in proportion.", "The formation energy leaves out zero-point energy, which matters with so much hydrogen.", "A label such as H1 counts that element's sites, in the structure's order.", "The formation energy is relative to bcc Cs, fcc Cu, fcc Au and H₂ molecules.", "Our list of phases has no other structure of this formula, so none was compared.", "The gap in r²SCAN is typically 20 to 30% too narrow, by our tests."], "structure": {"cell": {"a": 6.143, "c": 9.498}, "sites": [["Cs", "4d", 0, 0.5, 0.25], ["Cu", "2a", 0, 0, 0], ["Au", "2b", 0, 0, 0.5], ["H", "4e", 0, 0, 0.1617], ["H", "8h", 0.3106, 0.3106, 0]], "relaxed_in": "r²SCAN", "before_relaxation": {"source": "a calculated one, made by putting other elements into a structure from the Materials Project or the Crystallography Open Database and relaxing it with the learned potential PET-OMat", "space_group": "I4/mmm", "cell": {"a": 6.214, "c": 9.665}, "sites": [["Cs", "4d", 0, 0.5, 0.25], ["Cu", "2a", 0, 0, 0], ["Au", "2b", 0, 0, 0.5], ["H", "4e", 0, 0, 0.1605], ["H", "8h", 0.3115, 0.3115, 0]]}}, "values": {"formation_energy_eV_per_atom": -0.162, "energy_above_hull_meV_per_atom": 51, "cohesive_energy_eV_per_atom": 2.43, "band_gap_eV": 2.21, "gap_is_direct": false, "least_direct_gap_eV": 2.32, "density_g_per_cm3": 4.93, "volume_Å3_per_atom": 17.92, "magnetic_order": "none", "formation_energy_with_spin_orbit_eV_per_atom": -0.172, "band_gap_with_spin_orbit_eV": 2.21, "least_direct_gap_with_spin_orbit_eV": 2.34, "dimensions_of_bonding": 3, "is_polar": false, "nearest_neighbours_Å": {"Cu–H": 1.54, "Au–H": 1.64, "Cs–H": 3.18}, "neighbours": {"Cs": "12 H (4 at 3.18 and 8 at 3.26 Å)", "Cu": "2 H at 1.54 Å (180° apart)", "Au": "4 H at 1.64 Å [AuH₄ square]", "H1": "1 Cu at 1.54 Å and 4 Cs at 3.18 Å", "H2": "1 Au at 1.64 Å and 4 Cs at 3.26 Å"}, "shortest_distances_of_other_pairs_Å": {"Cs–Cu": 3.88, "Cs–Au": 3.88}, "lowest_mixture_of_other_formulas": [{"formula": "CsAuH3", "space_group": "I4/mmm", "share_of_atoms": 0.5, "formation_energy_eV_per_atom": -0.261, "structure_is_from": "OQMD"}, {"formula": "CsCuH2", "space_group": "C2/c", "share_of_atoms": 0.4, "formation_energy_eV_per_atom": -0.206, "structure_is_from": "our own calculations"}, {"formula": "H2", "share_of_atoms": 0.1}], "energy_above_that_mixture_meV_per_atom": 51}, "notes_on_the_results": {"notes": ["No moments survive from a start with parallel spins.", "The band gap is indirect, from a point near k = (0.43, 0, 0.04) to a point near k = (0.28, 0.28, 0.5). The least direct gap lies at a point near k = (0.47, 0, 0.01). Here k is in the reciprocal axes of the conventional cell."]}, "run_times": {"relaxation_and_ground_state": ["r²SCAN single point, 3 runs (10 atoms): from 6 s (75 k-points, spin-polarised) to 6 s (75 k-points) on 4 vCPUs, summing to 18 s.", "r²SCAN relaxation (10 atoms, 75 k-points, 7 steps): 6 s on 4 vCPUs (AMD EPYC).", "r²SCAN single point with band energies, 3 runs (10 atoms, 75 k-points): from 3 s (bands at 11 k-points) to 7 s (bands at 23 k-points) on 4 vCPUs, summing to 16 s.", "r²SCAN+SOC single point with band energies (10 atoms, 75 k-points, bands at 11 k-points): 5 s on 16 vCPUs (Intel Xeon).", "Together these used 4.0 vCPU-minutes."]}}